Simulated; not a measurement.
{"series": "Permittivity and gap: Ruddlesden–Popper Sr₅Ti₄O₁₃ with n times 1 La for Sr and 1 Na for Sr, in the lowest arrangement found, stress-free", "what_changes": "the share", "about": "These values are gathered from the members' own records, and the series may have further members that aren't given here. A pair of members is compared in the methods that have both. The methods disagree on it if two put it in opposite orders, each by more than any stated margin, and it's otherwise too close to tell if one is within that margin. Signs are counted likewise. A percentage is null where the mean size is within the margin. Agreement between methods doesn't show that they're right.", "quantities": [{"quantity": "1000 over the mean static permittivity", "methods_and_checks": [{"for": ["n = 0"], "about": "DFT in VASP at 0 K, in small ordered cells, from structures that the learned potential PET-MAD proposed. Each functional has its own relaxations. A ferroelectric cell's permittivity is that of one frozen domain. So a dopant or strain that makes it more polar can lower it here, and yet raise it at room temperature, by bringing the Curie point nearer. No such permittivity has a check against measurements. Of the checks against measurements that bear on such cells, r²SCAN+rVV10 passed 2 and missed 2, as the members' records say."}, {"for": ["n = 1 in 2 formula units, Sr₈LaNaTi₈O₂₆", "n = 2 in 2 formula units, Sr₆La₂Na₂Ti₈O₂₆"], "about": "DFT in VASP at 0 K, in small ordered cells, from structures that the learned potential PET-MAD proposed. Each functional has its own relaxations. A ferroelectric cell's permittivity is that of one frozen domain. So a dopant or strain that makes it more polar can lower it here, and yet raise it at room temperature, by bringing the Curie point nearer. No such permittivity has a check against measurements. Of the checks against measurements that bear on such cells, r²SCAN+rVV10 passed 2 and missed 3, as the members' records say. It missed the check of changes with doping and alloying. A doped cell is one arrangement in one shape of cell, either of which can decide the sign of a change."}]}, {"quantity": "the permittivity between fields of ±1 MV/cm along the most polarisable axis", "methods_and_checks": [{"for": ["n = 0"], "about": "DFT in VASP at 0 K, in small ordered cells, from structures that the learned potential PET-MAD proposed. Each functional has its own relaxations. Of the checks against measurements that bear on such cells, r²SCAN+rVV10 passed none and missed 1, as the members' records say."}, {"for": ["n = 1 in 2 formula units, Sr₈LaNaTi₈O₂₆", "n = 2 in 2 formula units, Sr₆La₂Na₂Ti₈O₂₆"], "about": "DFT in VASP at 0 K, in small ordered cells, from structures that the learned potential PET-MAD proposed. Each functional has its own relaxations. Of the checks against measurements that bear on such cells, r²SCAN+rVV10 passed none and missed 1, as the members' records say. A doped cell is one arrangement in one shape of cell, either of which can decide the sign of a change."}], "agreement": {"margin": 4.5, "all methods": {"on_each_pair's_order": {"agree": 3, "disagree": 0}}, "LDA against r²SCAN+rVV10": {"on_each_pair's_order": {"agree": 3, "disagree": 0}, "mean_difference": -12.0, "mean_absolute_difference_as_percent_of_the_mean_size": 9.0}}}, {"quantity": "the gap, in eV", "methods_and_checks": [{"for": ["n = 0"], "about": "DFT in VASP at 0 K, in small ordered cells, from structures that the learned potential PET-MAD proposed. Each functional has its own relaxations, but for the hybrids and any G₀W₀, which are on the r²SCAN+rVV10 structures. Of the checks against measurements that bear on such cells, HSE06 passed 1 and missed none, as the members' records say."}, {"for": ["n = 1 in 2 formula units, Sr₈LaNaTi₈O₂₆", "n = 2 in 2 formula units, Sr₆La₂Na₂Ti₈O₂₆"], "about": "DFT in VASP at 0 K, in small ordered cells, from structures that the learned potential PET-MAD proposed. Each functional has its own relaxations, but for the hybrids and any G₀W₀, which are on the r²SCAN+rVV10 structures. Of the checks against measurements that bear on such cells, HSE06 passed 1 and missed none, as the members' records say. A doped cell is one arrangement in one shape of cell, either of which can decide the sign of a change."}], "agreement": {"margin": 0.02, "all methods": {"on_each_pair's_order": {"agree": 3, "disagree": 0}}, "LDA against r²SCAN+rVV10": {"on_each_pair's_order": {"agree": 3, "disagree": 0}, "mean_difference": -0.393, "mean_absolute_difference_as_percent_of_the_mean_size": 17.5}, "HSE06 against r²SCAN+rVV10": {"on_each_pair's_order": {"agree": 3, "disagree": 0}, "mean_difference": 1.14, "mean_absolute_difference_as_percent_of_the_mean_size": 50.4}, "dielectric-dependent hybrid against r²SCAN+rVV10": {"on_each_pair's_order": {"agree": 3, "disagree": 0}, "mean_difference": 1.19, "mean_absolute_difference_as_percent_of_the_mean_size": 53.0}}}]}